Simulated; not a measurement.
{"formula": "Ti6FeZn", "space_group": "I4/mmm", "property": "magnetocrystalline anisotropy and orbital moments", "method": {"name": "r²SCAN with spin–orbit coupling, in the projected form, by second variation, summed by tetrahedra", "program": "dft", "known_error": "On 20 ferromagnetic metals in our tests, given their measured structures and orders, it had the measured easy direction for 16 and the anisotropy constant within a factor of two for 10, but another order can reverse its sign. r²SCAN has no unique form for spins that can tilt. On 60 random magnets with small cells, in the DFT code but with smearing, older PAW data and coarser k-meshes, the spin–orbit part in its multicollinear form, which we trust less, differed from the projected form's by a median of 21%, and had the other sign for 6. In the projected form, second variation came within 10% of self-consistent runs for 56 of the 58 of those that had both."}, "notes": ["The anisotropy is for 0 K, and includes the dipolar energy. We haven't tested the orbital moments against measurements.", "An element's sites are numbered as they come in the structure.", "The remaining notes are on the crystal's structure and ground state.", "r²SCAN puts the magnetic metals Cr, Fe and Co too low in energy beside many of their compounds, so one that has been made can seem unstable, most of all where that element is among its competing phases.", "r²SCAN can give a metal moments that are too large, or that the real one lacks, and can choose the wrong order."], "caution": "The crystal's structure or ground state is in some doubt; see the notes after the results.", "structure": {"cell": {"a": 4.233, "c": 14.137}, "sites": [["Ti", "4e", 0, 0, 0.249], ["Ti", "8g", 0, 0.5, 0.1135], ["Fe", "2a", 0, 0, 0], ["Zn", "2b", 0, 0, 0.5]], "relaxed_in": "r²SCAN", "starting_structure": "a calculated one from the Alexandria database"}, "values": {"anisotropy_constant_MJ_per_m3": 0.039, "anisotropy_energy_meV_per_magnetic_atom": 0.031, "easy_axis": "c", "direction_is_clear_of_the_k_point_error": true, "orbital_moments_μB": {"spins along c": {"Ti1": -0.004, "Ti2": -0.009, "Fe": 0.031}, "spins along a": {"Ti1": -0.002, "Ti2": -0.008, "Fe": 0.028}}}, "ground_state": {"method": "r²SCAN", "program": "dft", "energy_above_hull_meV_per_atom": 71, "magnetic_order": "ferrimagnetic", "kind_of_order_is_decided_in_this_method": false}, "notes_on_the_results": {"notes": ["Spin–orbit coupling is added to the collinear state by second variation. In r²SCAN the spin moments within atomic spheres are Ti1 −0.14, Ti2 0.43, Fe −1.74, Zn 0.04 μB. The magnetic atoms are taken to be those of Fe.", "The easy axis is c. Spins at right angles to it, along a, cost 0.0310 meV per magnetic atom more, so K = 0.0392 MJ/m³, to within about 0.0036 from the k-points and how they are summed.", "In meV per magnetic atom, the energy along a less that along c is made of +0.0360 from spin–orbit coupling in second variation with smearing, +0.0050 from removing the smearing and −0.0100 from the dipolar fields between the atoms (without a sample's shape). Half the change in each element's spin–orbit energy is Ti +0.0064, Fe +0.0238, Zn +0.0059. That splits what two elements cause together equally between them, and would add up to the first part if second order were exact.", "Orbital moments are means over a site's atoms, projected on orthogonalised (Löwdin) atomic orbitals, in second variation, and positive where parallel to the atom's spin.", "The dipolar part is summed over the spin density of the run without spin–orbit coupling. It leaves out each atom's field on itself, taking an atom to be all the points that lie nearest to it. With touching spheres as the atoms, it would be −0.011 meV per magnetic atom, in place of −0.010.", "In its projected form, r²SCAN sees the spin density only along the direction that is being tested, so a tilt of the spins away from that direction has no exchange field.", "The finest k-mesh has 3,888 points. The directions' energies are summed on it by tetrahedra, which have no smearing but converge more slowly with the k-mesh. The density, the spin and orbital moments and the elements' shares have a Gaussian smearing of 0.1 eV. The PAW data and the cutoff, of 561 eV, are the defaults of the DFT code.", "The remaining notes are on the crystal's structure and ground state.", "The magnetic order is undecided, since the lowest states are too close to rank with confidence."]}, "run_times": {"this_property": ["r²SCAN single point (8 atoms, 486 k-points, spin-polarised): 21 s on 4 vCPUs (Intel Xeon).", "NumPy and SciPy, dipolar sum over the spin density: 3 s on 4 vCPUs (Intel Xeon).", "r²SCAN single point with force-theorem magnetic anisotropy, continued from the converged state (8 atoms, 486 k-points, 3,888-point k-mesh for the non-self-consistent bands, spin-polarised): 2.7 min on 4 vCPUs (Intel Xeon).", "Together these used 13 vCPU-minutes."]}}